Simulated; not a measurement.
{"formula": "Bi", "space_group": "R-3m", "property": "the elastic constants, and the bulk, shear and Young's moduli", "method": {"name": "small strains, starting from the crystal as relaxed in PBE+D3", "program": "our DFT code", "run_in": "PBE+D3", "as_run": ["Our DFT code strained the relaxed crystal, in PBE+D3."], "by_quantity": ["bulk modulus: PBE+D3, Hill's mean"], "in_general": "The cell is strained slightly along each independent direction, its atoms are relaxed, and the elastic constants are read from the stresses, in the ground state's own method and magnetic order. The moduli are Hill's means for a dense polycrystal at 0 K. They say how a perfect crystal gives at first, and nothing of when it yields or breaks. Our DFT code, VASP or ABINIT gives the forces and stresses, and our own scripts fit the constants to them. Outside our DFT code they also relax the atoms, and they correct VASP's stress for its cutoff."}, "notes": ["Our DFT code strained the relaxed crystal, in PBE+D3."], "caution": "Some of these results are doubtful; see the notes after them.", "values": {"bulk_modulus_in_GPa": 40, "shear_modulus_in_GPa": 19, "Young's_modulus_in_GPa": 49}, "structure": {"cell": {"a": 4.533, "c": 11.653}, "sites": [["Bi", "6c", 0, 0, 0.2372]], "relaxed_in": "PBE+D3", "starting_structure": "a measured one from the Crystallography Open Database"}, "notes_on_the_results": {"notes": ["Elastic constants in GPa (atoms relaxed under strains of about 2%, x along a and y in the plane of a and b): C₁₁ = 82.1, C₁₂ = 24.9, C₁₃ = 28.0, C₃₃ = 44.3, C₄₄ = 19.4, C₁₄ = −12.2.", "A polycrystal, by Hill's mean: bulk modulus 39.6 GPa, shear modulus 19.0 GPa, Young's modulus 49.0 GPa, Poisson's ratio 0.29. The crystal is so anisotropic that the mean is only a rough guide, since Reuss's and Voigt's bounds put the shear modulus between 15.9 and 22.0 GPa."]}, "run_times": {"this_calculation": ["Our DFT code, PBE+D3 relaxation in a fixed cell for the elastic constants, 4 runs (2 atoms, 18×18×18 k-mesh): from 24 s to 51 s (both of those: 5 steps) on 16 vCPUs, summing to 2.2 min."]}}